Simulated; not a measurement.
{"formula": "SrNb2O6", "space_group": "Pbam", "property": "spin–orbit splittings at the band edges", "method": {"name": "r²SCAN with spin–orbit coupling", "program": "dft", "known_error": "In our tests on 11 semiconductors with no atom heavier than tellurium, r²SCAN's split-off energies were typically 5% under the measured ones (in Carrier and Wei, arXiv:cond-mat/0403409), while its gaps are usually too narrow, and its spin splittings have had only one test against measurement (Sakano et al., arXiv:1205.3005)."}, "notes": ["The bands, and so the gap, were made self-consistent with spin–orbit coupling, with no atom moved.", "The crystal has an inversion, which with time reversal keeps every level twofold, so no band's spins are split.", "Coordinates of k are in the reciprocal axes of the conventional cell.", "The remaining notes are on the crystal's structure and ground state.", "In a wide-gap oxide of Ti, V, Nb, Ta, Mo or W, the gap in r²SCAN is typically 0 to 15% below the measured edge of absorption, by our tests."], "values": {"r²SCAN_gap_without_the_coupling_eV": 3.12, "r²SCAN_gap_with_the_coupling_eV": 3.12, "valence_top_at": "zone-boundary point k = (0, 0, 0.5)", "conduction_bottom_at": "Γ", "valence_spin_splitting_meV": 0, "valence_spin_splitting_coefficient_α_eV_Å": 0, "conduction_spin_splitting_meV": 0, "conduction_spin_splitting_coefficient_α_eV_Å": 0}, "measured": ["Measured on SrNb2O6 (P21/c): band gap 4.18 eV (powder, UV-vis diffuse reflectance absorption edge)."], "structure": {"cell": {"a": 5.862, "b": 10.669, "c": 3.847}, "sites": [["Sr", "2a", 0, 0, 0], ["Nb", "4h", 0.0452, 0.3519, 0.5], ["O", "4g", 0.1023, 0.3606, 0], ["O", "4h", 0.1031, 0.8024, 0.5], ["O", "4h", 0.2102, 0.54, 0.5]], "relaxed_in": "r²SCAN", "starting_structure": "a guess, made by putting other elements into another crystal's structure, and relaxing or resizing it with learned potentials"}, "ground_state": {"method": "r²SCAN", "program": "dft", "energy_above_hull_meV_per_atom": 22, "magnetic_order": "none"}, "notes_on_the_results": {"notes": ["Without the coupling, neither edge is a threefold level that lies clear of the other bands, so no split-off energy is given.", "The remaining notes are on the crystal's structure and ground state.", "The crystal lies 22 meV per atom above another structure of this formula, a measured one (COD 1530911) in space group P2_1/c."]}, "run_times": {"this_property": ["r²SCAN+SOC single point with band energies (18 atoms, 40 k-points, with a search for the band edges over many further k-points): 13 s on 16 vCPUs (AMD EPYC)."]}}